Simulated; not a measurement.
{"formula": "LaPdGa", "space_group": "Pnma", "property": "Bader charges", "method": {"name": "r²SCAN, with Bader's analysis of the density", "program": "our DFT code", "known_error": "In our tests on over 100 crystals, our DFT code's and VASP's mean charges of an element differed by 0.01 e in the median, and by about 0.3 e at most, in perchlorates, where our DFT code's match a calculation with all the electrons."}, "notes": ["A Bader charge is not an oxidation state: in a salt it's usually smaller, and in an alloy it also counts how the atoms share the space.", "Our own script averages the atoms' charges, and gives any maximum of the density on a bond between two like atoms of a non-metal or metalloid to those atoms.", "Electrons between the atoms, as in an electride, count as an atom's unless the density has a maximum there."], "caution": "The crystal's structure or ground state is in some doubt; see the notes after the results.", "structure": {"cell": {"a": 7.289, "b": 4.642, "c": 7.707}, "sites": [["La", "4c", 0.0319, 0.25, 0.192], ["Pd", "4c", 0.2903, 0.25, 0.9023], ["Ga", "4c", 0.1638, 0.25, 0.5772]], "relaxed_in": "r²SCAN", "starting_structure": "a calculated one from the Open Quantum Materials Database"}, "values": {"mean_charges_e": {"La": 1.41, "Pd": -1.17, "Ga": -0.24}, "mean_basin_volumes_Å3": {"La": 22.3, "Pd": 23.7, "Ga": 19.2}}, "ground_state": {"method": "r²SCAN", "program": "our DFT code", "energy_above_hull_meV_per_atom": 0, "magnetic_order": "none"}, "notes_on_the_results": {"notes": ["The remaining notes are on the crystal's structure and ground state.", "Only estimates put some other structures of this formula higher, so one may still be lower. They rest partly on a stored DFT result in ABINIT's r²SCAN, shifted by a fit to the scale of our DFT code's r²SCAN, and partly on a structure that a learned potential relaxed, and DFT didn't."]}, "run_times": {"this_property": ["Our DFT code, r²SCAN single point with Bader charges (12 atoms, 350 k-points): 15 s on 16 vCPUs (AMD EPYC)."]}}